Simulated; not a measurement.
{"formula": "NaHgReO4", "space_group": "Cmcm", "property": "orbital make-up of the electronic states", "method": {"name": "r²SCAN+rVV10, with Löwdin's projections of the states", "program": "our DFT code", "known_error": "In our tests on 61 crystals, our DFT code and VASP agreed within 0.05 eV on a centre and 1 point on a share nine times in ten, but another choice of orbitals often changes a share by 10 to 60% of itself, and typically moves a centre by 0.1 eV, or by 0.3 for an early metal's d and 0.7 for a metal's p."}, "notes": ["Our DFT code projects the states on free atoms' orbitals, made orthogonal by Löwdin's method, and our own script averages over energy, so counts and shares are approximate.", "A shell's centre is the mean energy of the middle 80% of its filled states, over all its element's atoms, and its marks are the means around their 10% and 90% points. Its count includes its share of the bonds, so a formally empty shell has one too.", "What a shell has below the lowest energy that is counted, as in the 2s bands of N, O and F, is left out, so its count can be short.", "Energies are from the valence-band top, and states are counted down to −12 eV, or −17 for Hg 5d. A shell may have gaps between its marks, so its centre is a mean and needn't be a level. Weight in a distant band can pull a mark far out, and the centre too.", "The shares of the highest filled and the lowest empty state are means over any states that are degenerate with them. Those within 0.3 eV can differ, since a flatter band nearby can outweigh that state.", "These states are calculated without spin–orbit coupling, which would split Hg 5d and Re 5d.", "The remaining notes are on the crystal's structure and ground state.", "The gap in r²SCAN+rVV10 is typically 20 to 30% too narrow, by our tests."], "caution": "Some of these results are doubtful; see the notes after them.", "values": {"filled_shells": {"Hg 5d": {"electrons_per_atom": 10.0, "centre_eV": -4.16, "lower_mark_eV": -4.3, "upper_mark_eV": -4.0}, "Re 5d": {"electrons_per_atom": 3.9, "centre_eV": -5.63, "lower_mark_eV": -6.0, "upper_mark_eV": -5.2}, "O 2p": {"electrons_per_atom": 4.7, "centre_eV": -3.43, "lower_mark_eV": -5.8, "upper_mark_eV": -1.9}}, "shares_within_0.3_eV_of_the_valence_band_top_percent": {"O 2p": 10, "Re 5d": 2, "the rest": 88}, "shares_within_0.3_eV_of_the_conduction_band_bottom_percent": {"Re 5d": 47, "O 2p": 44, "the rest": 9}, "shares_of_the_highest_filled_state_percent": {"O 2p": 9, "Re 5d": 2, "the rest": 89}, "shares_of_the_lowest_empty_state_percent": {"Re 5d": 46, "O 2p": 42, "the rest": 13}}, "structure": {"cell": {"a": 6.927, "b": 10.823, "c": 7.179}, "sites": [["Na", "4c", 0, 0.0776, 0.25], ["Hg", "4c", 0, 0.4186, 0.25], ["Re", "4c", 0, 0.77, 0.25], ["O", "8f", 0, 0.1333, 0.5581], ["O", "8g", 0.2014, 0.6763, 0.25]], "relaxed_in": "r²SCAN+rVV10", "starting_structure": "a calculated one from the Alexandria database"}, "ground_state": {"method": "r²SCAN+rVV10", "program": "our DFT code", "energy_above_hull_meV_per_atom": 106, "magnetic_order": "none"}, "notes_on_the_results": {"notes": ["The rest of the states lies in shells that aren't named, such as most elements' outer s, or in no orbital, as between the atoms. At the valence-band top it is so large that the named shells are a poor description. Most metals' empty p shells aren't projected on, so their neighbours' counts and shares take in part of that weight.", "The remaining notes are on the crystal's structure and ground state.", "The crystal's relaxation began in space group P2_1/m with 14 atoms in the primitive cell, and ended within 0.03 Å of the higher symmetry of space group Cmcm.", "The crystal's strongest bonds, judged by their lengths, formed layers before its relaxation, and now form a three-dimensional network."]}, "run_times": {"this_property": ["Our DFT code, r²SCAN+rVV10 single point with density of states (14 atoms, 100 k-points, 800-point k-mesh for the density of states): 48 s on 16 vCPUs (Intel Xeon)."]}}